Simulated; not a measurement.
{"formula": "Sr2Cu3AgGa4", "space_group": "P-4m2", "property": "orbital make-up of the electronic states", "method": {"name": "r²SCAN, with Löwdin's projections of the states", "program": "our DFT code", "known_error": "In our tests on 61 crystals, our DFT code and VASP agreed within 0.05 eV on a centre and 1 point on a share nine times in ten, but another choice of orbitals often changes a share by 10 to 60% of itself, and typically moves a centre by 0.1 eV, or by 0.3 for an early metal's d and 0.7 for a metal's p."}, "notes": ["Our DFT code projects the states on free atoms' orbitals, made orthogonal by Löwdin's method, and our own script averages over energy, so counts and shares are approximate.", "A shell's centre is the mean energy of the middle 80% of its filled states, over all its element's atoms, and its marks are the means around their 10% and 90% points. Its count includes its share of the bonds, so a formally empty shell has one too.", "Energies are from the Fermi level, and states are counted down to −12 eV, or −17 for Ga 4s and Ga 4p. A shell may have gaps between its marks, so its centre is a mean and needn't be a level. Weight in a distant band can pull a mark far out, and the centre too.", "Densities of states are of both spins, and are converged to about 5%, except beside narrow peaks and in dips. Those at the Fermi level are averaged over about 0.1 eV, so beside a steep edge they take in its tail.", "The rest of the states lies in shells that aren't named, such as most elements' outer s, or in no orbital, as between the atoms. Most metals' empty p shells aren't projected on, so their neighbours' counts and shares take in part of that weight.", "The empty d shell of Sr is projected on for the shares, and not for the counts.", "The d shell of Sr is wide enough to take in part of the neighbours' states, so its weight at the Fermi level can be too high."], "values": {"filled_shells": {"Cu 3d": {"electrons_per_atom": 9.7, "centre_eV": -3.13, "lower_mark_eV": -3.7, "upper_mark_eV": -2.5}, "Ag 4d": {"electrons_per_atom": 9.7, "centre_eV": -5.35, "lower_mark_eV": -6.2, "upper_mark_eV": -4.3}, "Ga 4s": {"electrons_per_atom": 1.4, "centre_eV": -6.14, "lower_mark_eV": -8.4, "upper_mark_eV": -1.7}, "Ga 4p": {"electrons_per_atom": 2.6, "centre_eV": -2.34, "lower_mark_eV": -6.0, "upper_mark_eV": -0.3}}, "states_at_the_fermi_level_per_eV_per_atom": 0.46, "mean_states_per_eV_per_atom_in_ranges_from_the_fermi_level": {"−1.5 to 0 eV": 0.46, "−0.3 to 0 eV": 0.53, "0 to 0.3 eV": 0.43, "0 to 1.5 eV": 0.38}, "shares_at_the_fermi_level_percent": {"Ga 4p": 54, "Sr 4d": 23, "Cu 3d": 7, "Ga 4s": 4, "Ag 4d": 2, "the rest": 9}, "states_at_the_fermi_level_per_eV_per_atom_of_its_element": {"Sr 4d": 0.54, "Cu 3d": 0.11, "Ag 4d": 0.079, "Ga 4s": 0.048, "Ga 4p": 0.63}}, "structure": {"cell": {"a": 4.318, "c": 10.425}, "sites": [["Sr", "2g", 0, 0.5, 0.2544], ["Cu", "1a", 0, 0, 0], ["Cu", "2g", 0, 0.5, 0.6242], ["Ag", "1b", 0.5, 0.5, 0], ["Ga", "1c", 0.5, 0.5, 0.5], ["Ga", "1d", 0, 0, 0.5], ["Ga", "2g", 0, 0.5, 0.8661]], "relaxed_in": "r²SCAN", "starting_structure": "a calculated one from the Alexandria database"}, "ground_state": {"method": "r²SCAN", "program": "our DFT code", "energy_above_hull_meV_per_atom": 70, "magnetic_order": "none"}, "notes_on_the_results": {"notes": ["Within 1.5 eV of the Fermi level the density of states, per eV and atom and averaged over about 0.1 eV, is highest (0.53) at −0.20 eV. Within 1.5 eV of the Fermi level it is lowest (0.31) at the upper end of that range."]}, "run_times": {"this_property": ["Our DFT code, r²SCAN single point with density of states, 2 runs (10 atoms, 256 k-points, 1,575-point k-mesh for the density of states): 31 to 32 s each on 16 vCPUs (AMD EPYC).", "Of these, the runs added for the analysis of the shells (methods run: r²SCAN) used 8.3 vCPU-minutes.", "Of these, the runs added for the analysis of the Fermi level (methods run: r²SCAN) used 8.5 vCPU-minutes.", "A calculation may also rest on runs that weren't added for it."]}}